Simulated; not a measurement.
{"formula": "ThSnTe3", "space_group": "P2_1/m", "property": "effective masses", "method": {"name": "r²SCAN+rVV10 without spin–orbit coupling or phonons, as the bare bands' conductivity masses, averaged over each edge's carriers at 300 K", "program": "The DFT code and BoltzTraP2 26.3.1", "known_error": "We have no test on the bands of thorium, whose masses depend strongly on the functional."}, "notes": ["A carrier's mass is the harmonic mean over directions.", "The distance to the next band is the least at one k-point, among the states within 0.1 eV of the edge.", "In reality an actinide's 5f bands are much changed by spin–orbit coupling and by correlation, which are left out, so the figures for any edge that is made of them are only a rough guide.", "The remaining notes are on the crystal's structure and ground state.", "Without spin–orbit coupling, a narrow gap in r²SCAN+rVV10 of a compound of Sb, Te, Hg or Tl can be too wide as well as too narrow."], "structure": {"cell": {"a": 8.665, "b": 4.37, "c": 9.553, "beta": 110.73}, "sites": [["Th", "2e", 0.014, 0.25, 0.2362], ["Sn", "2e", 0.5625, 0.25, 0.3065], ["Te", "2e", 0.1567, 0.25, 0.6059], ["Te", "2e", 0.1936, 0.25, 0.9935], ["Te", "2e", 0.6846, 0.25, 0.6407]], "relaxed_in": "r²SCAN+rVV10", "starting_structure": "a calculated one from the Alexandria database"}, "values": {"electron_mass_mₑ": 1.0, "electron_masses_by_direction_mₑ": {"along b": 0.58, "along [10−1]": 1.3, "at 5° from [101]": 2.6}, "electron_density_of_states_mass_mₑ": 1.5, "effective_density_of_conduction_states_at_300_K_per_cm3": 4.6e+19, "conduction_bottom_at": "Γ", "distance_to_the_next_conduction_band_eV": 0.05, "hole_mass_mₑ": 0.63, "hole_masses_by_direction_mₑ": {"along b": 0.47, "at 5° from the normal to the bc plane": 0.63, "at 5° from c": 0.92}, "hole_density_of_states_mass_mₑ": 0.86, "effective_density_of_valence_states_at_300_K_per_cm3": 2e+19, "valence_top_at": "Γ", "distance_to_the_next_valence_band_eV": 0.58}, "ground_state": {"method": "r²SCAN+rVV10", "program": "dft", "energy_above_hull_meV_per_atom": 21, "magnetic_order": "none"}, "run_times": {"this_property": ["r²SCAN+rVV10 single point with band energies, 6 runs (10 atoms, 72 k-points): from 12 s (bands at 50 k-points) to 24 s (bands at 320 k-points) on 16 vCPUs (Intel Xeon), summing to 1.9 min.", "BoltzTraP2, band interpolation and Boltzmann transport (10 atoms, 5 bands, 740 irreducible k-points): 25 s on 4 vCPUs (Intel Xeon).", "Together these used 33 vCPU-minutes."]}}